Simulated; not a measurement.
{"formula": "Zr2Be17", "space_group": "R-3m", "property": "Seebeck coefficient against doping and temperature", "of": {"carriers": "holes"}, "method": {"name": "Boltzmann equation at a constant relaxation time, on HSE06's bands with spin–orbit coupling, as our own script fitted them to its levels and r²SCAN's", "program": "The DFT code and BoltzTraP2 26.3.1", "known_error": "In our tests on five undoped semimetals at 300 K, it had the wrong sign in two, and missed the measured coefficients by 8 to 79 μV/K, while it gave another, Fe₂VAl, a false gap of about 1 eV. In later tests with the DFT code on ScAs and WSi₂, whose bands overlap by over 1 eV, it had the right signs, and missed their small coefficients by up to 7 μV/K. Our only test on a doped crystal whose bands overlap by over 0.1 eV in r²SCAN was Cu₃SbSe₄, which is really a semiconductor, and there it missed measured coefficients by up to 370 μV/K."}, "notes": ["Each mass is that of one parabolic band with as many holes and the same conductivity or Seebeck coefficient. Those are of the holes alone, and count the undoped crystal's own among them.", "The values without an axis are for grains of all orientations side by side.", "While one sign of carrier conducts, the coefficient depends on how the relaxation time changes with energy, and not on its length. The second set of values has scattering in proportion to the density of states, which in doped crystals missed measurements by more, nearly always falling short, and sometimes had the wrong sign. Among undoped semimetals it had the measured sign in CoSi, NbP, NbAs, TaAs and ScAs, but on r²SCAN's bands not in Fe₂VAl.", "Doping only moves the Fermi level in the static crystal's bands, which is crude at 10²¹ per cm³. Phonon drag and polarons are left out, and whether the crystal can be so doped or so heated isn't calculated."], "caution": "Some of these results are doubtful; see the notes after them.", "structure": {"cell": {"a": 7.51, "c": 10.975}, "sites": [["Zr", "6c", 0, 0, 0.3374], ["Be", "6c", 0, 0, 0.0963], ["Be", "9d", 0.5, 0, 0.5], ["Be", "18f", 0.2867, 0, 0], ["Be", "18h", 0.166, 0.834, 0.4911]], "relaxed_in": "r²SCAN", "starting_structure": "a calculated one from the Materials Project"}, "values": {"seebeck_coefficient_microvolt_per_K": null}, "ground_state": {"method": "r²SCAN", "program": "dft", "energy_above_hull_meV_per_atom": 0, "magnetic_order": "none"}, "notes_on_the_results": {"notes": ["The interpolation misses further points by about 17 meV, which is more than our check allows. So the figures are only a guide, and aren't counted as this crystal's values.", "The bands are r²SCAN's, corrected by a fit to HSE06's own levels at 46 k-points. Near the edges the fit misses a point that is left out of it by about 7 meV, on average.", "The bands have an overlap of 1.23 eV, against an overlap of 1.11 eV in r²SCAN with spin–orbit coupling. A narrow gap or an overlap can change much with the method, and these results with it.", "Within 0.3 eV of their top, the valence bands have maxima at a point near k = (0.08, 0.46, 1) (6 valleys) and at Γ (one valley, 0.20 eV lower). Here k is in the reciprocal axes of the conventional cell. Valleys with a barrier of under 15 meV between them count as one.", "BoltzTraP2 interpolated the bands from 716 k-points that symmetry leaves distinct, and misses further points in and around the overlap by about 17 meV.", "If the real crystal has a gap, even HSE06 may leave it too narrow or closed, since the structure was relaxed without one, which can move the bonds that set it.", "The undoped crystal's own electrons and holes change the coefficient by 10 μV/K or more up to 10²¹ per cm³ at 300 K, up to 10²¹ at 600 K and up to 10²¹ at 900 K, and the second set's often at heavier doping and lower temperature too. Those values hang on the overlap, and on giving electrons and holes the same relaxation time.", "The undoped values hang on the overlap, and the coefficient above all on the assumption that electrons and holes have the same relaxation time.", "The highest power factor is sought among the dopings of 10¹⁷ to 10²¹ per cm³ that give the coefficient the carriers' own sign, and leave the Fermi level within 0.5 eV of the overlap. At 300, 600 and 900 K it is still rising at one of those limits. At 300, 600 and 900 K its coefficient is under 100 μV/K in size, so the carriers' own conduction of heat would leave a poor thermoelectric."]}, "run_times": {"this_property": ["r²SCAN+SOC single point with band energies, 9 runs (19 atoms, 400 k-points): from 13 s (bands at 10 k-points) to 52 s (bands at 133 k-points) on 16 vCPUs (Intel Xeon), summing to 4.0 min.", "Gaussian-process model of a hybrid's correction to the bands, 3 runs: 1 to 2 s each on 4 vCPUs (AMD EPYC), summing to 4 s.", "HSE06+SOC single point with band energies, 2 runs (19 atoms, 50 k-points, light settings): 2.8 min (bands at 16 k-points) and 3.7 min (bands at 20 k-points) on 16 vCPUs (Intel Xeon).", "BoltzTraP2, band interpolation and Boltzmann transport (19 atoms, 9 bands, 716 irreducible k-points): 22 s on 4 vCPUs (AMD EPYC).", "BoltzTraP2, band interpolation and search for valleys (19 atoms, 9 bands, 716 irreducible k-points): 14 s on 4 vCPUs (AMD EPYC).", "Together these used 2.8 vCPU-hours."]}}